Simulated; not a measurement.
{"formula": "CuGaS2", "space_group": "I-42d", "property": "a first look at the phonon spectrum and its stability", "method": {"name": "harmonic phonons in a learned potential, starting from the crystal as relaxed in r²SCAN", "program": "the learned potential PET-OMat", "settings": {"potential": "PET-OMat"}, "run_in": "PET-OMat", "by_quantity": ["standard entropy: PET-OMat, harmonic, on a structure that the potential relaxed and DFT didn't, at 298 K", "heat capacity: PET-OMat, harmonic, at constant volume, on a structure that the potential relaxed and DFT didn't, at 298 K", "highest phonon at Γ without LO–TO splitting: PET-OMat, harmonic, on a structure that the potential relaxed and DFT didn't"], "in_general": "The potential, and not DFT, relaxes the crystal. Force constants come from moving each atom in a supercell. A potential has no electric fields or spins, so the LO–TO splitting is missing. In PET-MAD, 14 of 217 non-magnetic crystals known at room temperature have imaginary modes, and nine in ten of the stable ones' entropies lie within 8% of measured ones (CRC Handbook; Robie and Hemingway, 1995). The potential gives the forces, and no DFT is run. Our own scripts relax the crystal, and find the force constants and frequencies at the calculated wavevectors. phonopy interpolates, and the scripts sum over its modes."}, "notes": ["Dispersion: every mode's frequency in cm⁻¹ along three lines from Γ, in the reciprocal axes of the conventional cell, up to the wave that doubles the primitive cell. A point with * is interpolated."], "values": {"has_no_imaginary_phonon_by_a_learned_potential": true, "lowest_optical_phonon_at_Γ_(negative_if_imaginary)_by_a_learned_potential_in_cm⁻¹": 76, "highest_phonon_at_Γ_without_the_LO_shift_by_a_learned_potential_in_cm⁻¹": 343, "lowest_phonon_among_the_waves_that_double_the_cell_(negative_if_imaginary)_by_a_learned_potential_in_cm⁻¹": 65, "most_imaginary_phonon_(negative_or_0_if_there_is_none)_by_a_learned_potential_in_cm⁻¹": 0, "top_of_the_phonon_spectrum_by_a_learned_potential_in_cm⁻¹": 361, "mean_phonon_frequency_by_a_learned_potential_in_cm⁻¹": 206, "ratio_of_the_lowest_phonon_gap's_upper_edge_to_its_lower_(1_if_there_is_no_gap)_by_a_learned_potential": 1.29, "zero-point_energy_by_a_learned_potential_in_meV_per_atom": 38.3, "vibrational_entropy_at_298_K_by_a_learned_potential_in_J/(K·mol_of_atoms)": 30.5, "harmonic_heat_capacity_at_298_K_by_a_learned_potential_in_J/(K·mol_of_atoms)": 22.6}, "structure": {"cell": {"a": 5.319, "c": 10.513}, "sites": [["Cu", "4a", 0, 0, 0], ["Ga", "4b", 0, 0, 0.5], ["S", "8d", 0.2501, 0.25, 0.125]], "relaxed_in": "r²SCAN", "starting_structure": "a measured one from the Crystallography Open Database"}, "notes_on_the_results": {"notes": ["Harmonic phonons in the learned potential PET-OMat, which learned PBE, from moving each atom in a supercell at least 15 Å across. The potential itself relaxed the crystal, to 19.11 Å³ per atom, and every value here is for that structure, which DFT didn't relax. The potential has no electric fields, so a polar insulator's LO–TO splitting is missing, and the top of its spectrum may be too low.", "Stability: no mode is imaginary at the wavevectors that were calculated, and the interpolation finds none between them, though it can miss a weak instability to a uniform strain.", "At Γ the optical modes are at 76 (×2), 95, 101, 114 (×2), 163 (×2), 191, 246, 256 (×2), 287, 294, 310 (×2), 326, 333 (×2), 336 and 343 cm⁻¹. The whole spectrum's top is 361 cm⁻¹.", "On the zone's boundary, where a wave doubles the cell, the lowest mode at each point is 65 cm⁻¹ at q = (1/2, 1/2, 0), 69 cm⁻¹ at q = (1/2, 0, 1/2) and 69 cm⁻¹ at q = (0, 0, 1). The softest has 69% of its kinetic energy on Cu, 21% on S and 11% on Ga. Cu moves furthest. Here q is in the reciprocal axes of the conventional cell.", "Branches, with each element's share of their kinetic energy: 12 from 0 to 191 cm⁻¹ (46% Cu, 38% Ga, 17% S); 12 from 246 to 361 cm⁻¹ (83% S, 12% Ga). The gap between them is 55 cm⁻¹ wide, and the frequency of its upper edge is 1.29 times that of its lower edge.", "The mean frequency is 206 cm⁻¹. By element it is 112 for Cu, 171 for Ga and 270 for S. At 298 K the root-mean-square displacement along one axis, averaged over all directions, is 0.126 Å for Cu, 0.097 Å for Ga and 0.095 Å for S.", "The zero-point energy is 38.3 meV per atom, and the vibrational free energy, with it, is −9 meV per atom at 298 K, −133 at 600 K and −357 at 1000 K. At 298 K the entropy is 30.5 and the heat capacity at constant volume 22.6 J/(K·mol of atoms), which is 91% of 3R. These leave out anharmonicity, thermal expansion and any part of the electrons or spins.", "Along (ζ, 0, 0), ζ = 0: 0 (×3), 76 (×2), 95, 101, 114 (×2), 163 (×2), 191, 246, 256 (×2), 287, 294, 310 (×2), 326, 333 (×2), 336, 343; ζ = 1/4*: 41, 49, 74, 79, 80, 92, 100, 114, 114, 161, 164, 185, 248, 259, 260, 282, 288, 306, 324, 325, 330, 340, 343, 347; ζ = 1/2: 69, 72, 72, 79, 93, 97, 106, 108, 131, 154, 165, 174, 248, 263, 268, 271, 285, 303, 323, 323, 342, 343, 347, 347; ζ = 3/4*: 68, 74, 75, 85, 88, 93, 95, 97, 144, 147, 168, 171, 250, 259, 266, 269, 296, 310, 322, 327, 337, 337, 346, 349; ζ = 1: 69 (×2), 78 (×2), 88 (×2), 90 (×2), 141 (×2), 170 (×2), 254 (×2), 265 (×2), 318 (×2), 321 (×2), 328 (×2), 350 (×2).", "Along (ζ, ζ, 0), ζ = 0: as above; ζ = 1/8*: 24, 33, 58, 77, 79, 93, 100, 112, 116, 163, 163, 188, 248, 258, 259, 284, 290, 307, 321, 323, 333, 333, 342, 347; ζ = 1/4: 46, 64, 74, 77, 89, 97, 100, 112, 114, 158, 164, 181, 249, 259, 262, 278, 290, 304, 322, 328, 334, 335, 346, 354; ζ = 3/8*: 62, 68, 69, 74, 81, 85, 101, 106, 138, 153, 168, 176, 250, 258, 263, 271, 298, 305, 323, 324, 333, 338, 344, 349; ζ = 1/2: 65 (×2), 69 (×2), 76 (×2), 103 (×2), 149 (×2), 173 (×2), 253 (×2), 266 (×2), 307 (×2), 321 (×2), 335 (×2), 342 (×2).", "Along (0, 0, ζ), ζ = 0: as above; ζ = 1/4*: 26 (×2), 39, 76 (×2), 95, 100, 111 (×2), 165 (×2), 188, 253, 256 (×2), 286, 297, 311 (×2), 323, 333 (×2), 339, 348; ζ = 1/2: 48 (×2), 73, 76 (×2), 96, 96, 104 (×2), 167 (×2), 179, 256 (×2), 260, 281, 305, 314 (×2), 320, 332 (×2), 342, 359; ζ = 3/4*: 64 (×2), 76 (×2), 86, 92, 96 (×2), 113, 164, 169 (×2), 255 (×2), 262, 273, 313, 319 (×2), 319, 329 (×2), 343, 360; ζ = 1: 69 (×2), 78 (×2), 88 (×2), 90 (×2), 141 (×2), 170 (×2), 254 (×2), 265 (×2), 318 (×2), 321 (×2), 328 (×2), 350 (×2)."]}, "run_times": {"this_calculation": ["The learned potential PET-OMat, relaxation, and finite-displacement phonons in a supercell (256 atoms, 48 displacements): 25 s on 4 vCPUs (AMD EPYC).", "phonopy, phonon spectrum and thermal properties from given force constants (8 atoms): 2 s on 4 vCPUs (AMD EPYC).", "phonopy, phonon dispersion from given force constants (8 atoms): 2 s on 4 vCPUs (AMD EPYC).", "Together these used 1.9 vCPU-minutes."]}}